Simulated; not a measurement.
{"formula": "Cs3NaMo2O8", "space_group": "P-3m1", "property": "effective masses", "method": {"name": "r²SCAN without spin–orbit coupling or phonons, as the bare bands' conductivity masses, averaged over each edge's carriers at 300 K", "program": "The DFT code and BoltzTraP2 26.3.1"}, "notes": ["A carrier's mass is the harmonic mean over directions.", "The distance to the next band is the least at one k-point, among the states within 0.1 eV of the edge.", "The remaining notes are on the crystal's structure and ground state.", "In a wide-gap oxide of Ti, V, Nb, Ta, Mo or W, the gap in r²SCAN is typically 0 to 15% below the measured edge of absorption, by our tests."], "caution": "Some of these results are doubtful; see the notes after them.", "structure": {"cell": {"a": 6.336, "c": 8.24}, "sites": [["Cs", "1a", 0, 0, 0], ["Cs", "2d", "1/3", "2/3", 0.3304], ["Na", "1b", 0, 0, 0.5], ["Mo", "2d", "1/3", "2/3", 0.7642], ["O", "2d", "1/3", "2/3", 0.977], ["O", "6i", 0.1815, 0.8185, 0.6889]], "relaxed_in": "r²SCAN", "starting_structure": "a calculated one from the Open Quantum Materials Database"}, "values": {"electron_mass_mₑ": 7.0, "electron_masses_by_direction_mₑ": {"in the ab plane": 11, "along c": 4.1}, "electron_density_of_states_mass_mₑ": 11, "effective_density_of_conduction_states_at_300_K_per_cm3": 8.7e+20, "conduction_bottom_at": "M", "distance_to_the_next_conduction_band_eV": 0.0, "hole_mass_mₑ": 9.5, "hole_masses_by_direction_mₑ": {"in the ab plane": 20, "along c": 4.7}, "hole_density_of_states_mass_mₑ": 11, "effective_density_of_valence_states_at_300_K_per_cm3": 9.3e+20, "valence_top_at": "K", "distance_to_the_next_valence_band_eV": 0.0}, "ground_state": {"method": "r²SCAN", "program": "dft", "energy_above_hull_meV_per_atom": 4, "magnetic_order": "none"}, "notes_on_the_results": {"on_the_method": {"known_error": "We have no test on bands as narrow as its electrons' and holes', whose masses depend strongly on the functional, and whose real carriers often hop as small polarons."}}, "run_times": {"this_property": ["r²SCAN single point with band energies, 2 runs (14 atoms, 36 k-points): 13 s (bands at 31 k-points) and 14 s (bands at 46 k-points) on 4 vCPUs (AMD EPYC).", "r²SCAN single point with band energies, 3 runs (14 atoms, 36 k-points): from 12 s (bands at 182 k-points) to 16 s (bands at 320 k-points) on 16 vCPUs (AMD EPYC), summing to 44 s.", "BoltzTraP2, band interpolation and Boltzmann transport (14 atoms, 13 bands, 231 irreducible k-points): 9 s on 4 vCPUs (AMD EPYC).", "Together these used 14 vCPU-minutes."]}}